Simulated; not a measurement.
{"formula": "C5H10N2O5", "space_group": "C2/c", "property": "relaxed structure and formation energy", "method": {"name": "r²SCAN+rVV10", "program": "dft", "known_error": "On molecular and organic crystals with hydrogen in our tests, none with a Hubbard U, it put 14 formation energies 0.1 eV per atom below their measured enthalpies, and made volumes 5% too small, on average. Its competing phases and elements may have used any of our builds. Put on one zero, their energies agreed within 0.13 meV per atom in nine of ten, but about one magnetic run in fifty ended in another state."}, "notes": ["The hull is built from a list of measured and predicted phases of these elements, in the same method. Most of those were relaxed by a learned potential and then loosely by DFT, which in a few left the potential's cell as it was.", "The formation energy leaves out zero-point energy, which matters with so much hydrogen, and in our tests those of compounds rich in N–H bonds lay 0.06 to 0.19 eV per atom below their measured enthalpies.", "The cohesive energy is relative to free atoms, and not to free molecules.", "An organic compound can lie far above the hull and still keep, since its bonds change only over high barriers.", "The groups are judged by their atoms' distances, and leave out bonds to metals.", "A label such as C1 counts that element's sites, in the structure's order.", "The formation energy is relative to graphite, H₂ molecules, O₂ molecules and N₂ molecules.", "Our list of phases has no other structure of this formula, so none was compared.", "In a crystal of molecules, the gap in r²SCAN+rVV10 was typically 35 to 45% narrower than by G₀W₀ in our tests."], "values": {"formation_energy_eV_per_atom": -0.68, "energy_above_hull_meV_per_atom": 90, "cohesive_energy_eV_per_atom": 4.58, "band_gap_eV": 5.35, "gap_is_direct": true, "least_direct_gap_eV": 5.35, "density_g_per_cm3": 1.6, "volume_Å3_per_atom": 8.4, "magnetic_order": "none", "covalent_groups_of_non_metals_per_formula_unit": {"CH4N2O": 1, "C4H6O4": 1}, "dimensions_of_bonding": 0, "is_polar": false, "nearest_neighbours_Å": {"H–N": 1.01, "H–O": 1.02, "C–H": 1.09, "C–O": 1.22}, "neighbours": {"C1": "1 O at 1.27 Å and 2 N at 1.34 Å", "C2": "2 O at 1.22 and 1.32 Å (123° apart) and 1 C at 1.50 Å", "C3": "2 H at 1.09 and 1.10 Å (106° apart) and 2 C at 1.50 and 1.51 Å (C–C–C 113°)", "H1": "1 N at 1.01 Å, facing 1 O at 2.01 Å (N–H···O 163°)", "H2": "1 O at 1.02 Å, facing 1 O at 1.52 Å (O–H···O 169°)", "H3": "1 N at 1.02 Å, facing 1 O at 1.93 Å (N–H···O 167°)", "H4 and H5": "1 C at 1.09 to 1.10 Å", "O1 and O3": "1 C at 1.22 to 1.27 Å", "O2": "1 H at 1.02 Å and 1 C at 1.32 Å", "N": "2 H at 1.01 and 1.02 Å (119° apart) and 1 C at 1.34 Å"}, "lowest_mixture_of_other_formulas": [{"formula": "(NH4)4(CO3)(HCO3)2·H2O", "space_group": "Fmm2", "share_of_atoms": 0.841, "formation_energy_eV_per_atom": -0.915, "structure_is_from": "the Materials Project"}, {"formula": "C", "share_of_atoms": 0.159}], "energy_above_that_mixture_meV_per_atom": 90}, "measured": ["Measured at 150 K: a = 18.725 Å, b = 6.512 Å, c = 6.421 Å and β = 90.83° (Alhalaweh et al., Crystal Growth & Design, 2010; COD 4501989). The relaxed volume is 5.6% smaller. In the measured cell, the relaxed fractional coordinates put every atom but H within 0.05 Å of its measured place, and every H within 0.23 Å. A measured place of H is often rough, above all where it was found with X-rays, which hardly see H and put it too near the atom that it is bonded to.", "Measured: volume 8.90 Å³/atom (150 K, diffraction)."], "structure": {"cell": {"a": 18.584, "b": 6.438, "c": 6.179, "beta": 89.49}, "sites": [["C", "4e", 0, 0.2473, 0.25], ["C", "8f", 0.1601, 0.1256, 0.9161], ["C", "8f", 0.2169, 0.2887, 0.9418], ["H", "8f", 0.0583, 0.5062, 0.3368], ["H", "8f", 0.0615, 0.0887, 0.8238], ["H", "8f", 0.0954, 0.2641, 0.4], ["H", "8f", 0.1933, 0.4234, 0.0232], ["H", "8f", 0.2314, 0.3399, 0.778], ["O", "4e", 0, 0.0499, 0.25], ["O", "8f", 0.0976, 0.2041, 0.8561], ["O", "8f", 0.17, 0.0605, 0.4418], ["N", "8f", 0.0529, 0.3502, 0.3487]], "relaxed_in": "r²SCAN+rVV10", "before_relaxation": {"source": "a measured one from the Crystallography Open Database", "space_group": "C2/c", "cell": {"a": 18.725, "b": 6.512, "c": 6.421, "beta": 90.83}, "sites": [["C", "4e", 0, 0.2479, 0.25], ["C", "8f", 0.1606, 0.1267, 0.9149], ["C", "8f", 0.2165, 0.2888, 0.9465], ["H", "8f", 0.0535, 0.4825, 0.3424], ["H", "8f", 0.0696, 0.1101, 0.8348], ["H", "8f", 0.0879, 0.2843, 0.4019], ["H", "8f", 0.1965, 0.3992, 0.0289], ["H", "8f", 0.2289, 0.3453, 0.812], ["O", "4e", 0, 0.0531, 0.25], ["O", "8f", 0.0982, 0.2038, 0.8536], ["O", "8f", 0.1708, 0.0568, 0.4396], ["N", "8f", 0.0535, 0.3504, 0.3424]]}}, "notes_on_the_results": {"notes": ["DFT reaches this structure both by itself and after a learned potential has taken the relaxation's first steps. No distortion of lower symmetry was looked for, except any that an order of spins or orbitals brings, so the crystal may be unstable against one.", "Its volume ends 6% smaller than in the measured structure from which it began. The calculation leaves out thermal and zero-point expansion.", "The strongest bonds, judged by their lengths, form separate C₄H₆O₄ and CH₄ON₂ groups, and the shortest contact between those is H–O at 1.52 Å. Between atoms other than H it is O–O at 2.53 Å.", "The relaxed crystal is itself among the listed phases, and the Materials Project or the COD lists a sample in its space group.", "No moments survive from a start with parallel spins.", "The band gap is direct, at the zone-boundary point k = (1, 0, 0). The valence bands are as high at Γ, to within 0.01 eV. Here k is in the reciprocal axes of the conventional cell."]}, "run_times": {"relaxation_and_ground_state": ["The learned potential PET-MAD, first guess at the structure, which DFT may not use (44 atoms): 27 s on 4 vCPUs (AMD EPYC).", "r²SCAN+rVV10 single point, 2 runs (44 atoms, 24 k-points, spin-polarised): 3 s each on one H100 GPU.", "r²SCAN+rVV10 relaxation, 4 runs (44 atoms): from 11 s (24 k-points, 2 steps) to 82 s (24 k-points, 13 steps) on 4 vCPUs (Intel Xeon), summing to 2.7 min.", "r²SCAN+rVV10 relaxation (44 atoms, 96 k-points, 2 steps): 11 s on 16 vCPUs (AMD EPYC).", "r²SCAN+rVV10 single point with band energies (44 atoms, 24 k-points, bands at 67 k-points): 11 s on 16 vCPUs (AMD EPYC).", "r²SCAN+rVV10 single point with band energies (44 atoms, 24 k-points, bands at 34 k-points): 20 s on 4 vCPUs (Intel Xeon 6975P-C).", "Together these used 20 vCPU-minutes and 6 s of an H100."]}}